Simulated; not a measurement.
{"film": "amorphous In–Ga–Zn oxide (In:Ga:Zn = 1:3:6)", "defect": "one H in an oxygen vacancy", "series": "Single H atoms in oxygen vacancies in amorphous In–Ga–Zn oxide (In:Ga:Zn = 1:3:6), from site to site", "method": "Plane-wave PAW DFT in our DFT code, at the one k-point (¼, ¼, ¼) and at the film's own fixed lattice. r²SCAN found the structures, with the middle of a smooth cutoff at 330 eV in the searches and then at 540 eV. HSE06, DD-PBE0 and HISS are single points at those structures, at 510 eV. DD-PBE0 has 1/ε∞ = 0.288 of exact exchange, by the film's calculated ε∞, and HISS is a double range-separated hybrid. An even number of electrons was relaxed without spin, and then tested for a lower magnetic state in r²SCAN, but in the hybrids only at saddles with a narrow gap. \"HSE06, relaxed\" is no single point, but has each structure converged again in HSE06. At each charge DFT relaxed starting structures about the site, and for a full shell that stayed there a learned potential proposed more. The lowest form at the site was taken, which needn't be the lowest in the cell. Where hops were searched, it then settled, step by step, into any lower minimum that it reaches with its electrons kept, either over less than 0.2 eV or, if that minimum is no hop away, by a way no higher than its lowest hop. Values are for the settled form unless they say otherwise. Only forms with the H on metal were searched, and a hydroxyl beside trapped electrons may lie lower. Further electrons count as the defect's if a metal within 4.2 Å of the H has a good share of them, so their trap may be a new bond beside it. Some starts at −1 moved metals or an O by 1 to 3 Å to make room for one, and how fast such a form arises is unknown. The learned potential followed up only the first round of those starts, and only where that gave a new or lower form. A formation energy has the Fermi level at the conduction edge, counts O from ½O₂ and H from ½H₂ at rest, and has Kumagai and Oba's correction for a charge's images. A level (q/q′) is the Fermi level at which those charges tie. Levels are counted from the same method's conduction edge in the perfect cell, with its atoms at rest, so a negative one is in the gap and a positive one in the band. That edge is at Γ, from a 2×2×2 mesh. Electrons that spread over more than a quarter of the atoms are the band's, and give no value. Atoms' shares and charges, lengths and harmonic wavenumbers are r²SCAN's. A free energy adds the ideal gas and three modes for each atom that comes or goes, and no other change in the film's vibrations or edges. To see whether the glass itself had relaxed, each full shell's form was undone, with any missing O put back in the best of up to 25 holes. A form one hop away wasn't, and may include such a gain. It's the end of one of the lowest few hops, and others may end lower. In, Ga and Zn count as bonded to O within 2.65, 2.35 and 2.5 Å, and to H within 2.45, 2.2 and 2.25. A bond to O is broken or made if it passes that by 0.15 Å on both sides. Coordinates are in Å from the O, the vacant site, the H or the middle of two H.", "film's_making": "The film is modelled by 8 cubic, periodic and stoichiometric cells of 154 atoms, with no surface and no hydrogen of their own. A learned potential cooled each from a melt, at 10 K/ps from 1,900 to 700 K, at no pressure. r²SCAN relaxed the cells to zero pressure, though a cube keeps a shear stress of about 1 GPa, and aged them: it put a vacancy (neutral, and +2) or a proton at each O, or a hydride beside each metal atom, relaxed, undid that and relaxed again, and kept any form that was over 0.04 eV lower with no O–O or metal–metal bond. A wider search can still find lower ones. A sputtered or ALD film isn't made so, and its structure may differ.", "known_errors": "At 34 sites r²SCAN's search was repeated with twice the effort and another seed. Of their 60 forms, 49 kept their energy within 0.05 eV. Seven came out lower, by up to 0.4 eV (about 30% of r²SCAN's gap), and four higher, by up to 0.75. Forms in five compositions were relaxed again in cells eight times as large, in r²SCAN at the lower cutoff and with no new search. Some bare vacancies then gave their electrons to the band, and fell by 0.4 to 1.5 eV (30% of r²SCAN's gap or more), so the small cell can hold forms that a film wouldn't. They were all three neutral ones whose filled level lay within 0.3 eV of the conduction edge, three of 13 from there to 0.7, and seven of nine at +1 within 0.6, but none of 13 deeper forms. With electrons kept at the defect, 39 levels moved by 0.05 eV (root mean square; 4% of that gap), and 81 formation energies by 0.06, but 20 others, in which more than five atoms move over 0.5 Å, by 0.18 (15%). At the same structures, 16 r²SCAN levels differed in VASP by 0.04 eV, and 40 formation energies by 0.07 (root mean squares; 3 and 5% of the gap). From each method's conduction edge, 29 levels lay on average 0.57 eV higher in r²SCAN than in the RPA with G₀W₀'s edge, and 0.40 higher in HSE06 (19 and 14% of G₀W₀'s gap). DD-PBE0's and HISS's differed from the RPA's by 2 and 5% of it (root mean squares), though their gaps are 17% wider. Those tests were made before starts that rearrange the film were added at −1. With about twice the starts, that form's energy then stayed within 0.05 eV at 11 of 16 sites, fell at two, by up to 0.7 eV (about half of r²SCAN's gap), and rose at three, by up to 0.5. In cells eight times as large, 20 forms with two electrons trapped beside one H were relaxed again too. Five of the nine whose filled level lay over r²SCAN's conduction edge or within 0.3 eV of it gave them to the band, but none of 11 deeper ones. With their electrons kept, their levels moved by 0.05 eV (root mean square; 3% of r²SCAN's gap). ", "lab_check": "We found no measured thermodynamic level or formation energy of this defect in an amorphous film, so those and their trends with composition are unchecked. In crystalline ZnO, r²SCAN makes H on an O site a shallow donor, as is observed. Five of hydrogen's harmonic wavenumbers in crystalline ZnO and In₂O₃ were 5.3% from measured ones in r²SCAN (root mean square, with the stretches' anharmonicity taken out), which just misses our bar of 5%. This defect's two were 8% low and 5% high. HSE06's gap of amorphous InGaZnO₄ is 21% under measured ones, and DD-PBE0's and HISS's are 8 to 9% over.", "cell": {"atoms": "In7 Ga21 Zn42 O84", "side_Å": 12.48, "film's_density_g/cm³": 5.44}, "site": "cell 8, site 132 (GaZn3), an O that was chosen at random, apart from its cell's others", "that_O_in_the_perfect_film": {"its_metals_(and_how_many_O_each_has)": "Ga at 1.87 Å (4 O), Zn at 1.97 Å (4 O), Zn at 2.05 Å (4 O), Zn at 2.05 Å (4 O)", "Bader_charge_e": -1.31, "electron's_potential_energy_over_the_mean_at_O_eV": -0.29, "atoms_within_3.5_Å_xyz": "O 0.00 0.00 0.00; Ga 1.23 -0.73 1.21; Zn 0.16 1.95 -0.16; Zn -0.51 -1.18 -1.60; Zn -1.95 -0.30 0.58; O -1.57 -2.17 -0.22; O 2.67 -1.11 0.11; O -0.91 2.12 -1.79; O 0.43 -2.12 2.07; Zn 2.41 -0.71 -1.73; O -0.25 2.62 1.68; O 1.81 0.40 2.52; O -1.96 -0.07 2.44; O 1.84 0.94 -2.52; O -1.07 -0.19 -3.16; O 1.07 -1.97 -2.49; O -3.27 0.29 -0.76; O 2.03 2.84 -0.26"}, "cell's_gap_eV": {"r²SCAN": 1.4, "HSE06": 2.58, "DD-PBE0": 3.66, "HISS": 3.5, "HSE06, relaxed": 2.62}, "calculated_static_permittivity_in_the_correction": 11.7, "charges": [{"charge": "+1", "starting_structures": "28", "hydrogen_is": "H on metal", "hydrogen": [{"nearest_O_Å": 2.632, "its_metals": "Zn at 1.69 Å (3 O), Zn at 1.69 Å (3 O)", "Bader_charge_e": -0.44}], "from_the_chosen_site_Å": 0.32, "film's_change": {"furthest_move": "Ga by 1.08 Å", "move_over_0.5_Å": "1 Ga, 2 Zn and 4 O", "bonds_broken": "1 Zn–O", "bonds_made": "1 Ga–O and 5 Zn–O"}, "atoms_within_3.5_Å_xyz": "H 0.00 0.00 0.00; Zn 0.44 1.63 -0.09; Zn -1.52 -0.35 0.64; Zn -0.68 -1.75 -1.83; O -1.34 -2.26 -0.05; O -0.67 1.99 -1.72; O 0.06 2.21 1.81; O 2.79 -0.63 0.20; Zn 2.43 -0.91 -1.62; O -3.00 0.18 -0.65; O -1.77 -0.29 2.51; O 2.02 0.81 -2.37; Ga 2.34 -1.32 1.81; O -0.89 -0.34 -3.12; O 0.83 -2.25 2.22; Zn -2.21 0.92 -2.24; O 1.17 -2.19 -2.38; O 2.22 2.66 -0.13", "H's_wavenumbers_cm⁻¹": [1512, 1054, 568], "formation_energy_eV": {"r²SCAN": 3.2, "HSE06": 3.3, "DD-PBE0": 3.79, "HISS": 3.96, "HSE06, relaxed": 3.32}, "of_which_the_images'_correction_in_r²SCAN_eV": 0.11, "to_add_for_a_free_energy_eV": {"note": "Those two gases can't be in equilibrium together. In H₂, water sets a far lower potential for O, which wasn't calculated."}}, {"charge": "0", "starting_structures": "10, of which 6 gave electrons to the conduction band", "hydrogen_is": "H on metal", "hydrogen": [{"nearest_O_Å": 2.746, "its_metals": "Ga at 1.64 Å (3 O), Zn at 1.74 Å (4 O)", "Bader_charge_e": -0.46}], "trapped_electrons": {"of_the_highest_filled_level": "Zn with 2 O has 32% (and gains 0.48 e), Zn with 3 O has 15% (and gains 0.12 e)", "closest_of_those_metals": "Zn–Zn at 2.52 Å, against 2.94 in the perfect film"}, "from_the_chosen_site_Å": 0.45, "film's_change": {"furthest_move": "Zn by 1.65 Å", "move_over_0.5_Å": "3 Zn, 3 O and 1 Ga", "bonds_broken": "1 Ga–O and 4 Zn–O", "bonds_made": "1 Ga–O and 4 Zn–O"}, "trapped_electrons'_Kohn–Sham_level_eV": {"r²SCAN": -0.71, "HSE06": -1.39, "DD-PBE0": -2.36, "HISS": -2.01, "HSE06, relaxed": -1.28}, "formation_energy_eV": {"r²SCAN": 5.02, "HSE06": 4.99, "DD-PBE0": 5.05, "HISS": 5.34, "HSE06, relaxed": 4.96}}, {"charge": "−1", "starting_structures": "103, of which 56 gave electrons to the conduction band, 7 trapped their charge elsewhere in the film and 9 went to another place or bonding", "hydrogen_is": "H on metal", "hydrogen": [{"nearest_O_Å": 2.725, "its_metals": "Ga at 1.63 Å (3 O), Zn at 1.75 Å (4 O)", "Bader_charge_e": -0.46}], "trapped_electrons": {"of_the_highest_filled_level": "Zn with 2 O has 28% (and gains 0.75 e), Zn with 3 O has 19% (and gains 0.30 e)", "closest_of_those_metals": "Zn–Zn at 2.32 Å, against 2.94 in the perfect film"}, "from_the_chosen_site_Å": 0.43, "film's_change": {"furthest_move": "Zn by 1.58 Å", "move_over_0.5_Å": "3 Zn, 5 O and 1 Ga", "bonds_broken": "1 Ga–O and 4 Zn–O", "bonds_made": "1 In–O, 1 Ga–O and 3 Zn–O"}, "atoms_within_3.5_Å_xyz": "H 0.00 0.00 0.00; Ga 1.03 -0.82 0.96; Zn 0.03 1.68 -0.49; O 2.40 -1.28 -0.21; O 0.22 -2.24 1.73; O -0.42 2.38 1.48; O 1.72 0.23 2.28; O 1.27 0.91 -2.40; O -1.62 1.78 -1.55; O -1.78 -2.26 -0.52; Zn 1.96 -0.88 -2.03; Zn -1.16 -1.69 -2.23; Zn -2.99 0.84 -0.13; O 1.83 2.70 -0.44; Ga 0.76 1.74 2.73; Zn -2.32 1.46 2.00; O -1.53 0.04 3.07", "H's_wavenumbers_cm⁻¹": [1742, 926, 651], "trapped_electrons'_Kohn–Sham_level_eV": {"r²SCAN": -0.24, "HSE06": -0.82, "DD-PBE0": -1.75, "HISS": -1.27, "HSE06, relaxed": -0.87}, "formation_energy_eV": {"r²SCAN": 4.99, "HSE06": 4.7, "DD-PBE0": 4.32, "HISS": 4.77, "HSE06, relaxed": 4.67}, "of_which_the_images'_correction_in_r²SCAN_eV": 0.09, "to_add_for_a_free_energy_eV": {"note": "Those two gases can't be in equilibrium together. In H₂, water sets a far lower potential for O, which wasn't calculated."}}], "level_(+1/−1)_from_the_conduction_edge_eV": {"r²SCAN": 0.89, "HSE06": 0.7, "DD-PBE0": 0.27, "HISS": 0.41, "HSE06, relaxed": 0.67}, "stable_charge_at_the_conduction_edge,_before_any_hop": {"r²SCAN": "+1", "HSE06": "+1", "DD-PBE0": "+1", "HISS": "+1", "HSE06, relaxed": "+1"}, "those_methods_agree_on_it": true, "formation_energy_of_this_site's_vacancy_with_no_H,_before_any_settling_elsewhere,_by_charge_eV": {"+2": {"r²SCAN": 3.74, "HSE06": 4.07, "DD-PBE0": 5.03, "HISS": 5.19, "HSE06, relaxed": 4.1}, "0": {"r²SCAN": 4.11, "HSE06": 3.96, "DD-PBE0": 4.06, "HISS": 4.47, "HSE06, relaxed": 3.96}}, "energy_of_filling_it_from_H₂,_for_each_H,_with_electrons_at_the_conduction_edge_eV": {"from charge 0 to +1": {"r²SCAN": -0.91, "HSE06": -0.66, "DD-PBE0": -0.28, "HISS": -0.5, "HSE06, relaxed": -0.63}, "from charge +2 to +1": {"r²SCAN": -0.54, "HSE06": -0.76, "DD-PBE0": -1.24, "HISS": -1.22, "HSE06, relaxed": -0.78}}, "notes": ["At charge +1, the film doesn't go back once the defect is undone, but in r²SCAN stays 0.30 eV over where it began.", "At charge −1, in r²SCAN, the highest filled level lies over the conduction edge or within 0.3 eV of it, so in a larger cell the band may take its electrons.", "At charge −1, a start whose charge was trapped further off, and so doesn't count as this defect's, lay 0.2 eV lower in the search.", "At charge −1, a start in which the vacancy or its H went to another place or bonding lay 0.3 eV lower in the search.", "At charge −1, the film doesn't go back once the defect is undone, but in r²SCAN stays 1.09 eV over where it began."], "note_on_the_runs": "A run of rough relaxations has up to four, with the time of all and the steps of the longest.", "run_times": ["rough r²SCAN relaxations of a search, in our DFT code, 20 runs (154 atoms): 46 to 491 s each on 8 vCPUs (AMD EPYC, Intel Xeon).", "relaxations with a learned potential, and not DFT (154 atoms): 7 s on one shared H100.", "rough r²SCAN relaxations of a search, in our DFT code, 55 runs (154 atoms): 138 to 2,013 s each on 4 vCPUs (AMD EPYC, AMD EPYC 9755, Intel Xeon).", "r²SCAN relaxation and single point, in our DFT code, 6 runs (154 atoms): 223 to 657 s each on 8 vCPUs (AMD EPYC 9755, Intel Xeon).", "single points in HSE06, DD-PBE0, HISS, with the search for lower states, in our DFT code, 3 runs (154 atoms): 37 to 86 s each on one H100.", "HSE06 relaxation and single point, in our DFT code, 4 runs (154 atoms): 23 to 43 s each on one H100.", "single points in HSE06, DD-PBE0, HISS, with the search for lower states, in our DFT code (154 atoms): 1,483 s on 16 vCPUs (Intel Xeon).", "r²SCAN force constants by finite differences, in our DFT code, 3 runs (154 atoms): 172 to 284 s each on 8 vCPUs (AMD EPYC, AMD EPYC 9755, Intel Xeon).", "the molecule O₂ in each method, in our DFT code (2 atoms): 270 s on 8 vCPUs (AMD EPYC).", "the molecule H₂ in each method, in our DFT code (2 atoms): 46 s on one H200.", "r²SCAN relaxation and single point, in our DFT code (154 atoms): 11 s on one H200.", "single points in HSE06, DD-PBE0, HISS, with the search for lower states, in our DFT code (154 atoms): 34 s on one H200.", "HSE06 relaxation and single point, in our DFT code (154 atoms): 21 s on one H200.", "single points in r²SCAN, HSE06, DD-PBE0, HISS, with the search for lower states, in our DFT code (154 atoms): 93 s on one H200.", "single points in HSE06, with the search for lower states, in our DFT code (154 atoms): 31 s on one H200."]}